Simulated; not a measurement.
{"formula": "Zr2MnFe", "space_group": "P4/mmm", "property": "relaxed structure and formation energy", "method": {"name": "r²SCAN", "program": "dft", "known_error": "On magnetic metals in our tests, it missed measured formation enthalpies by 0.08 eV per atom and volumes by 2% on average. Its competing phases and elements may have used any of our builds. Put on one zero, their energies agreed within 0.13 meV per atom in nine of ten, but about one magnetic run in fifty ended in another state."}, "notes": ["A learned potential took the relaxation's first steps, and DFT finished it. No distortion of lower symmetry was looked for, except any that an order of spins or orbitals brings, so the crystal may be unstable against one.", "The hull is built from a list of measured and predicted phases of these elements, in the same method. Most of those were relaxed by a learned potential and then loosely by DFT, which in a few left the potential's cell as it was.", "In our tests the cohesive energies of 22 transition metals missed by 0.4 eV per atom on average, and a compound carries its elements' errors in proportion.", "The states at the Fermi level are averaged over about 0.1 eV.", "The formation energy is relative to ω-Zr (lower in r²SCAN than its usual form), antiferromagnetic δ-Mn (lower in r²SCAN than its usual form) and ferromagnetic bcc Fe.", "r²SCAN puts the magnetic metals Cr, Fe and Co too low in energy beside many of their compounds, so one that has been made can seem unstable, most of all where that element is among its competing phases. In our tests, the formation energies of CoSb, Co₂P, Zr₂Co, HfCo₂, FeGe, FeSi and Cr₃Si lay about 0.1 to 0.2 eV per atom above measured ones, but those of Pt's alloys with Cr or Fe (CrPt₃, FePt, FePt₃ and Fe₃Pt) lay about as far below.", "r²SCAN can give a metal moments that are too large, or that the real one lacks, and can choose the wrong order."], "values": {"formation_energy_eV_per_atom": -0.025, "energy_above_hull_meV_per_atom": 114, "cohesive_energy_eV_per_atom": 4.84, "band_gap_eV": 0.0, "states_at_fermi_level_per_eV_per_atom": 0.95, "unenhanced_sommerfeld_coefficient_mJ_per_K2_per_mol_of_atoms": 2.24, "density_g_per_cm3": 6.86, "volume_Å3_per_atom": 17.74, "magnetic_order": "ferrimagnetic", "kind_of_order_is_decided_in_this_method": true, "net_moment_μB_per_formula_unit": 3.4, "dimensions_of_bonding": 3, "is_polar": false, "nearest_neighbours_Å": {"Zr–Fe": 2.78, "Zr–Mn": 2.91}, "neighbours": {"Zr": "4 Fe at 2.78 Å, 4 Mn at 2.91 Å and 6 Zr (1 at 3.14, 4 at 3.25 and 1 at 3.59 Å)", "Mn": "8 Zr at 2.91 Å, 4 Mn at 3.25 Å and 2 Fe at 3.36 Å", "Fe": "8 Zr at 2.78 Å, 4 Fe at 3.25 Å and 2 Mn at 3.36 Å"}, "lowest_mixture_of_other_formulas": [{"formula": "ZrFe2", "space_group": "Fd-3m", "share_of_atoms": 0.375, "formation_energy_eV_per_atom": -0.199, "structure_is_from": "the Materials Project"}, {"formula": "ZrMn2", "space_group": "P6_3/mmc", "share_of_atoms": 0.375, "formation_energy_eV_per_atom": -0.171, "structure_is_from": "the Materials Project"}, {"formula": "Zr", "share_of_atoms": 0.25}], "energy_above_that_mixture_meV_per_atom": 114}, "structure": {"cell": {"a": 3.248, "c": 6.726}, "sites": [["Zr", "2g", 0, 0, 0.2668], ["Mn", "1c", 0.5, 0.5, 0], ["Fe", "1d", 0.5, 0.5, 0.5]], "relaxed_in": "r²SCAN", "before_relaxation": {"source": "a calculated one from the Alexandria database", "space_group": "P4/mmm", "cell": {"a": 3.184, "c": 6.383}, "sites": [["Zr", "2g", 0, 0, 0.2509], ["Mn", "1c", 0.5, 0.5, 0], ["Fe", "1d", 0.5, 0.5, 0.5]]}}, "notes_on_the_results": {"notes": ["Another structure of this formula, one built by analogy with a form of Zr₂TcFe, in space group Fm-3m, lies 12 meV per atom above the crystal."]}, "run_times": {"relaxation_and_ground_state": ["The learned potential PET-OMat, first guess at the structure, which DFT may not use (4 atoms): 13 s on 4 vCPUs (AMD EPYC).", "r²SCAN single point, 3 runs (4 atoms, spin-polarised): from 7 s (150 k-points) to 20 s (576 k-points, light settings) on 4 vCPUs (AMD EPYC), summing to 45 s.", "r²SCAN relaxation, 4 runs (4 atoms, spin-polarised): from 20 s (576 k-points, 7 steps) to 25 s (512 k-points, 6 steps) on 4 vCPUs (AMD EPYC), summing to 89 s.", "r²SCAN relaxation, 4 runs (spin-polarised): from 18 s (4 atoms, 3,072 k-points, 5 steps) to 60 s (16 atoms, 128 k-points, 10 steps) on 16 vCPUs (AMD EPYC), summing to 2.2 min.", "r²SCAN single point, 17 runs (spin-polarised): from 7 s (4 atoms, 128 k-points) to 32 s (8 atoms, 256 k-points, light settings) on 4 vCPUs (AMD EPYC), summing to 5.0 min.", "r²SCAN single point, 2 runs (16 atoms, spin-polarised): 25 s (192 k-points, light settings) and 39 s (324 k-points) on 16 vCPUs (AMD EPYC).", "r²SCAN single point with band energies (4 atoms, 2,800 k-points, bands at 269 k-points, spin-polarised): 13 s on 16 vCPUs (AMD EPYC).", "Together these used 86 vCPU-minutes."]}}